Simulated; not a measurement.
{"formula": "Ca2Pt4Ge3P", "space_group": "P-4m2", "property": "plasma frequency and Fermi velocity", "method": {"name": "r²SCAN", "program": "The DFT code and BoltzTraP2 26.3.1", "known_error": "In our tests on 28 metals, its plasma frequencies missed the measured ones by 13% in the median and were mostly too high, most of all in the magnets Fe and FeSn, at 1.7 and 2.6 times the measured."}, "notes": ["BoltzTraP2 interpolated the bands from 288 irreducible k-points. The sums over the Fermi surface are at 300 K, without spin–orbit coupling. The plasma frequency is Drude's, unscreened. All electrons are taken to have one mean free path λ, which isn't calculated. Correlations that make electrons heavier are left out."], "structure": {"cell": {"a": 4.369, "c": 9.733}, "sites": [["Ca", "2g", 0, 0.5, 0.2583], ["Pt", "1a", 0, 0, 0], ["Pt", "1b", 0.5, 0.5, 0], ["Pt", "2g", 0, 0.5, 0.6162], ["Ge", "1c", 0.5, 0.5, 0.5], ["Ge", "2g", 0, 0.5, 0.8712], ["P", "1d", 0, 0, 0.5]], "relaxed_in": "r²SCAN", "starting_structure": "a calculated one from the Alexandria database"}, "values": {"plasma_frequency_eV": 4.61, "rms_fermi_velocity_1e5_m_per_s": 5.89, "resistivity_times_mean_free_path_1e-16_ohm_m2": 14.5, "lowest_plasma_frequency_eV": 2.13, "highest_plasma_frequency_eV": 5.44, "resistivity_times_mean_free_path_along_best_axis_1e-16_ohm_m2": 10.3, "resistivity_times_mean_free_path_along_worst_axis_1e-16_ohm_m2": 74.6}, "ground_state": {"method": "r²SCAN", "program": "dft", "energy_above_hull_meV_per_atom": 70, "magnetic_order": "none"}, "notes_on_the_results": {"notes": ["The plasma frequency is 5.44 eV in the ab plane and 2.13 along c, with a root mean square of 4.61. On their own k-mesh, these sums have 0.43 states per eV and atom at the Fermi level.", "The resistivity times λ is 10.3 × 10⁻¹⁶ Ω m² in the ab plane and 74.6 along c, with a harmonic mean of 14.5."]}, "run_times": {"this_property": ["r²SCAN single point with band energies (10 atoms, 256 k-points, bands at 50 k-points): 30 s on 4 vCPUs (AMD EPYC).", "r²SCAN single point with band energies, 4 runs (10 atoms, 256 k-points): from 19 s (bands at 126 k-points) to 31 s (bands at 320 k-points) on 16 vCPUs (AMD EPYC), summing to 99 s.", "BoltzTraP2, band interpolation and Boltzmann transport, 3 runs (10 atoms, 7 bands): from 5 s (50 irreducible k-points) to 5 s (288 irreducible k-points) on 4 vCPUs (AMD EPYC), summing to 15 s.", "Together these used 29 vCPU-minutes."]}}